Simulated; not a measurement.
{"formula": "Li3As", "space_group": "P6_3/mmc", "property": "elastic stiffness", "method": {"name": "r²SCAN, from the stresses under strains of about 1% with the atoms relaxed, at 0 K", "program": "dft", "known_error": "In our tests of r²SCAN on semiconductors and insulators without moments, the bulk modulus was typically 6% from the measured one (167 crystals), and the shear modulus 4%, mostly too high (57)."}, "notes": ["The constants are the independent ones, in Voigt's notation, with x along a and y in the plane of a and b.", "The first three moduli are a polycrystal's, as Hill's means of Reuss's and Voigt's bounds, and they give the sound speeds and the Debye temperature. The hydrostatic bulk modulus is a single crystal's, in the limit of zero pressure. The minimum conductivity is Cahill's estimate of what vibrations alone would carry in the same solid fully disordered, at high temperature, and isn't the crystal's.", "An elastically stable crystal can still have unstable vibrations."], "caution": "The crystal's structure or ground state is in some doubt; see the notes after the results.", "structure": {"cell": {"a": 4.353, "c": 7.772}, "sites": [["Li", "2b", 0, 0, 0.25], ["Li", "4f", "1/3", "2/3", 0.5848], ["As", "2c", "1/3", "2/3", 0.25]], "relaxed_in": "r²SCAN", "starting_structure": "a measured one from the Crystallography Open Database"}, "values": {"bulk_modulus_GPa": 36.8, "shear_modulus_GPa": 32.4, "young_modulus_GPa": 75.2, "poisson_ratio": 0.16, "elastically_stable": true, "elastic_constants_GPa": {"C11": 93.5, "C12": 19.1, "C13": 2.6, "C33": 96.5, "C44": 22.9}, "density_g_per_cm3": 2.49, "hydrostatic_bulk_modulus_GPa": 36.8, "bulk_modulus_bounds_GPa": [36.8, 36.9], "shear_modulus_bounds_GPa": [31.0, 33.9], "universal_anisotropy_index": 0.47, "bulk_over_shear_modulus": 1.14, "young_moduli_along_x_y_z_GPa": [89.6, 89.6, 96.4], "linear_compressibilities_along_x_y_z_per_TPa": [8.65, 8.65, 9.9], "longitudinal_sound_speed_km_per_s": 5.67, "transverse_sound_speed_km_per_s": 3.61, "mean_sound_speed_km_per_s": 3.97, "debye_temperature_K": 469, "minimum_lattice_thermal_conductivity_W_per_m_K": 1.1}, "measured": ["Measured: density 2.45 g/cm³ (X-ray density).", "Measured: density 2.42 g/cm³ (Na3As type).", "Measured: density 2.42 g/cm³ (hexagonal, calculated from crystal structure)."], "ground_state": {"method": "r²SCAN", "program": "dft", "energy_above_hull_meV_per_atom": 0, "magnetic_order": "none"}, "notes_on_the_results": {"notes": ["The remaining notes are on the crystal's structure and ground state.", "Learned potentials relaxed some other structures of this formula and put them higher, and DFT didn't calculate them, so one may still be lower.", "At its size, the gap in r²SCAN is typically 20 to 40% too narrow, by our tests, and can be under half the real one."]}, "run_times": {"this_property": ["r²SCAN relaxation in a fixed cell for the elastic constants, 2 runs (8 atoms, 196 k-points, 3 steps): 8 to 16 s each on 4 vCPUs (AMD EPYC).", "r²SCAN relaxation in a fixed cell for the elastic constants, 2 runs (8 atoms, 196 k-points, 3 steps): 6 to 7 s each on 16 vCPUs (AMD EPYC).", "Together these used 5.1 vCPU-minutes."]}}